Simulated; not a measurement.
{"material": "amorphous Zr₀.₉Ga₀.₁O₁.₉₅ on Si", "family": "amorphous insulators on silicon, germanium and other cubic channels", "design": {"channel": "Si", "host": "Zr", "guest": "Ga", "share": 0.1, "nitrogen": 0}, "what": "one periodic stack of amorphous Zr₀.₉Ga₀.₁O₁.₉₅ and Si(001), with two interfaces", "formula": "Ga4Zr34O90Si88", "method": "A stack is periodic, with two abrupt interfaces on Si(001), and has no native oxide, interlayer, hydrogen or fixed charge. The insulator has just enough extra anions to take the electrons of the faces' cut bonds. The insulator was melted and quenched between the faces by the learned potential PET-MAD, with every mass set to 25 u, under restraints that keep the channel whole, its back bonds free of anions, the anions apart and the film unpolarised. Then r²SCAN relaxed it for up to about eight steps at one k-point, with the channel's inner planes held, and lined up the two sides by the potentials at their atoms. The insulator's edges are medians over 6 cells of the glass alone, which PET-MAD quenched and r²SCAN relaxed. They are from PBE0 with 1/ε∞ of exact exchange, in one snapshot of PET-MAD's zero-point and 300 K vibrations. The channel's edges are HSE06's at r²SCAN's lattice, with the valence edge raised as spin–orbit coupling raises r²SCAN's. The code is our DFT code, but for the channel's lattice and spin–orbit shift and the glass's ε∞, which are VASP's.", "check_against_measurements": {"summary": "This method failed its check, against internal photoemission from one group on 12 channels and photoemission from seven groups on silicon. Between channels, a change in the insulator's conduction edge over the channel's valence edge was 0.68 eV off (root mean square), where 0.5 was allowed and predicting no change gives 0.70. A change of insulator was 0.69 eV off for electrons, against 0.64, and 0.87 for holes, against 0.92. Without silica, both were about twice as far off as predicting no change. Against internal photoemission, the conduction edges of insulators other than silica lay 0.5 eV too low on silicon, on average, and 0.5 eV too high on germanium. Barriers for holes were 0.7 eV too high on average, and Al₂O₃'s and HfO₂'s on silicon 0.9 to 2.3 eV too high. Nine of the alloy channels weren't compared, SiGe among them. The channel's gap, which the barrier for electrons subtracts, is unchecked, as are the density, the permittivity and the bonds.", "properties": {}}, "caveats": ["The potential feels no long-range field, and it sets where the ions near the interface end up, and so the interface's dipole. Melting eight pairs again in r²SCAN moved their mean barriers by up to 0.7 eV, and the standard errors leave that out.", "A stack has a gap if r²SCAN gives it over 0.3 eV at its one k-point. The others are averaged in, and the mean is unsound if they are the majority.", "By our own rule, a cell is partly crystallised if its cations' strongest Bragg peak is over half a perfect crystal's. Glassy ones have 0.15 to 0.4 of it, and some lie between.", "The hybrid's gaps of these glasses can miss those of real films by about 2 eV either way. Silica's is 9.9 eV against a measured 8.9 (Afanas'ev and Stesmans, 2000)."], "why_null": "On silicon, melts by this potential put the conduction edges of Al₂O₃, AlN and ZrO₂ 0.9 to 1.7 eV below those from internal photoemission, so such melts' barriers are left null where the cations are mostly Al or mostly Zr.", "against_photoemission": "This very pair wasn't compared. In the check's ZrO₂ on Si, the insulator's conduction edge over the channel's valence edge is 0.57 eV below the median of 3 series of measurements (whose values span 1.0 eV), and the barrier for holes is 0.30 eV above the median of 3 series of measurements (whose values span 0.6 eV). This design may miss by another amount.", "this_stack": {"electron_barrier_ev": null, "hole_barrier_ev": null, "r2scan_gap_at_one_k_point_ev": 1.251}, "mean_of_all_stacks": {"electron_barrier_ev": null, "hole_barrier_ev": null, "percent_with_a_gap": 100.0}, "partly_crystallised": false, "strongest_bragg_peak_of_the_cations": 0.209, "mean_atom_of_the_channel_faces": {"bonds_to_insulator_anions": 2.0, "bonds_to_insulator_cations": 0.0, "bonds_along_the_face": 0.0, "share_with_under_four_bonds": 0.0}, "largest_force_left_ev_angstrom": 0.211, "quench_ps": 13.8, "structure_from_learned_potential": {"lattice_angstrom": [[10.88, 0.0, 0.0], [0.0, 10.88, 0.0], [0.0, 0.0, 29.991]], "sites_fractional": [["Si", 0.9802, 0.9816, 0.4532], ["Si", 0.2731, 0.2803, 0.4574], ["Si", 0.0122, 0.5198, 0.4551], ["Si", 0.2255, 0.7207, 0.4537], ["Si", 0.5185, 0.0281, 0.455], ["Si", 0.735, 0.2256, 0.4548], ["Si", 0.4885, 0.4792, 0.4533], ["Si", 0.7694, 0.7793, 0.4537], ["Si", 0.1243, 0.3776, 0.4107], ["Si", 0.373, 0.1313, 0.4107], ["Si", 0.126, 0.8729, 0.4098], ["Si", 0.3761, 0.6219, 0.4093], ["Si", 0.6292, 0.3709, 0.409], ["Si", 0.8753, 0.1234, 0.4079], ["Si", 0.6218, 0.8806, 0.4096], ["Si", 0.8728, 0.6289, 0.4096], ["Si", 0.0017, 0.2512, 0.3642], ["Si", 0.2508, 0.0013, 0.3649], ["Si", 0.9999, 0.7508, 0.3631], ["Si", 0.2497, 0.4991, 0.3632], ["Si", 0.5, 0.2503, 0.3632], ["Si", 0.7491, 0.9999, 0.3625], ["Si", 0.4994, 0.7508, 0.3644], ["Si", 0.7505, 0.5007, 0.3641], ["Si", 0.125, 0.125, 0.3174], ["Si", 0.375, 0.375, 0.3174], ["Si", 0.125, 0.625, 0.3174], ["Si", 0.375, 0.875, 0.3174], ["Si", 0.625, 0.125, 0.3174], ["Si", 0.875, 0.375, 0.3174], ["Si", 0.625, 0.625, 0.3174], ["Si", 0.875, 0.875, 0.3174], ["Si", 0.0, 0.0, 0.2721], ["Si", 0.25, 0.25, 0.2721], ["Si", 0.0, 0.5, 0.2721], ["Si", 0.25, 0.75, 0.2721], ["Si", 0.5, 0.0, 0.2721], ["Si", 0.75, 0.25, 0.2721], ["Si", 0.5, 0.5, 0.2721], ["Si", 0.75, 0.75, 0.2721], ["Si", 0.125, 0.375, 0.2267], ["Si", 0.375, 0.125, 0.2267], ["Si", 0.125, 0.875, 0.2267], ["Si", 0.375, 0.625, 0.2267], ["Si", 0.625, 0.375, 0.2267], ["Si", 0.875, 0.125, 0.2267], ["Si", 0.625, 0.875, 0.2267], ["Si", 0.875, 0.625, 0.2267], ["Si", 0.0, 0.25, 0.1814], ["Si", 0.25, 0.0, 0.1814], ["Si", 0.0, 0.75, 0.1814], ["Si", 0.25, 0.5, 0.1814], ["Si", 0.5, 0.25, 0.1814], ["Si", 0.75, 0.0, 0.1814], ["Si", 0.5, 0.75, 0.1814], ["Si", 0.75, 0.5, 0.1814], ["Si", 0.125, 0.125, 0.136], ["Si", 0.375, 0.375, 0.136], ["Si", 0.125, 0.625, 0.136], ["Si", 0.375, 0.875, 0.136], ["Si", 0.625, 0.125, 0.136], ["Si", 0.875, 0.375, 0.136], ["Si", 0.625, 0.625, 0.136], ["Si", 0.875, 0.875, 0.136], ["Si", 0.0024, 0.9996, 0.0899], ["Si", 0.25, 0.2514, 0.092], ["Si", 0.9968, 0.5047, 0.0879], ["Si", 0.2495, 0.7519, 0.0892], ["Si", 0.5052, 0.9964, 0.0882], ["Si", 0.7537, 0.2473, 0.0898], ["Si", 0.5032, 0.4977, 0.0945], ["Si", 0.7527, 0.7514, 0.086], ["Si", 0.1265, 0.3759, 0.0462], ["Si", 0.3787, 0.1299, 0.0475], ["Si", 0.1285, 0.8807, 0.0419], ["Si", 0.387, 0.6238, 0.05], ["Si", 0.6277, 0.38, 0.0487], ["Si", 0.8855, 0.13, 0.0433], ["Si", 0.6328, 0.8823, 0.037], ["Si", 0.8801, 0.6276, 0.0364], ["Si", 0.0278, 0.2387, 0.997], ["Si", 0.2376, 0.0334, 0.0001], ["Si", 0.9904, 0.7836, 0.9912], ["Si", 0.2766, 0.483, 0.007], ["Si", 0.4877, 0.274, 0.0041], ["Si", 0.7874, 0.9987, 0.9919], ["Si", 0.5231, 0.7214, 0.9997], ["Si", 0.7248, 0.5093, 0.997], ["O", 0.4384, 0.8524, 0.7847], ["Zr", 0.0807, 0.7443, 0.7338], ["O", 0.4581, 0.9833, 0.5017], ["Zr", 0.7549, 0.534, 0.6378], ["Zr", 0.7737, 0.9573, 0.8784], ["Ga", 0.3588, 0.673, 0.714], ["Zr", 0.0822, 0.0029, 0.823], ["O", 0.2432, 0.7949, 0.6961], ["O", 0.147, 0.8871, 0.5773], ["O", 0.2828, 0.7696, 0.5004], ["Zr", 0.2733, 0.332, 0.7002], ["O", 0.3644, 0.3597, 0.8408], ["O", 0.1746, 0.3679, 0.6445], ["O", 0.4071, 0.1506, 0.8819], ["O", 0.8951, 0.9488, 0.5975], ["Zr", 0.8377, 0.0311, 0.7251], ["Zr", 0.0374, 0.026, 0.5658], ["Zr", 0.0241, 0.2474, 0.6473], ["O", 0.6198, 0.3259, 0.8708], ["O", 0.3164, 0.9956, 0.9565], ["O", 0.9678, 0.3022, 0.9532], ["O", 0.9135, 0.4205, 0.6395], ["O", 0.2392, 0.6521, 0.7697], ["Zr", 0.5424, 0.1176, 0.7241], ["O", 0.1458, 0.1518, 0.6001], ["O", 0.3768, 0.3971, 0.5959], ["O", 0.5302, 0.1853, 0.7903], ["O", 0.9508, 0.8662, 0.7034], ["O", 0.7276, 0.9283, 0.6598], ["O", 0.8691, 0.3115, 0.8729], ["Zr", 0.6358, 0.6305, 0.5445], ["O", 0.9473, 0.5703, 0.8784], ["O", 0.5101, 0.6489, 0.7421], ["Ga", 0.0409, 0.7194, 0.8877], ["Zr", 0.8778, 0.3628, 0.5492], ["O", 0.7255, 0.8434, 0.8225], ["O", 0.7986, 0.2676, 0.5012], ["O", 0.1605, 0.1734, 0.8137], ["O", 0.948, 0.4642, 0.499], ["O", 0.7609, 0.5033, 0.567], ["O", 0.7291, 0.6471, 0.7719], ["Zr", 0.2902, 0.782, 0.5651], ["Zr", 0.543, 0.4891, 0.85], ["O", 0.0821, 0.4039, 0.8284], ["Zr", 0.0738, 0.5418, 0.6232], ["O", 0.1608, 0.9113, 0.7623], ["O", 0.6911, 0.2614, 0.5896], ["O", 0.3814, 0.3815, 0.4688], ["Zr", 0.6095, 0.8036, 0.773], ["O", 0.4655, 0.6706, 0.5705], ["Ga", 0.6286, 0.5287, 0.7444], ["O", 0.067, 0.7485, 0.9468], ["O", 0.7449, 0.417, 0.9547], ["O", 0.9543, 0.0216, 0.8655], ["O", 0.5564, 0.5289, 0.498], ["O", 0.4171, 0.1784, 0.5806], ["O", 0.0619, 0.5939, 0.6911], ["O", 0.6595, 0.9512, 0.739], ["O", 0.0705, 0.3954, 0.5723], ["Zr", 0.3376, 0.636, 0.9149], ["O", 0.9684, 0.6341, 0.7726], ["O", 0.3356, 0.516, 0.6874], ["O", 0.0277, 0.0381, 0.5005], ["Zr", 0.2642, 0.9895, 0.7095], ["O", 0.7311, 0.1199, 0.8497], ["O", 0.8905, 0.127, 0.6715], ["O", 0.5371, 0.2398, 0.9542], ["Zr", 0.7611, 0.0966, 0.6154], ["O", 0.92, 0.1924, 0.5874], ["Zr", 0.4102, 0.564, 0.6242], ["Zr", 0.2925, 0.7941, 0.8188], ["Zr", 0.3719, 0.3144, 0.9132], ["Zr", 0.037, 0.2806, 0.778], ["O", 0.2902, 0.9895, 0.8387], ["O", 0.4618, 0.7203, 0.6605], ["O", 0.9494, 0.6631, 0.6072], ["O", 0.1198, 0.6203, 0.4688], ["O", 0.196, 0.3383, 0.9102], ["O", 0.3687, 0.367, 0.9876], ["Zr", 0.7398, 0.2629, 0.9176], ["Zr", 0.2375, 0.2923, 0.5715], ["O", 0.8816, 0.8854, 0.9785], ["O", 0.2342, 0.6286, 0.6017], ["O", 0.2262, 0.2447, 0.5077], ["O", 0.6268, 0.1269, 0.4687], ["O", 0.3987, 0.6097, 0.8356], ["O", 0.0232, 0.3448, 0.7144], ["Zr", 0.55, 0.871, 0.6376], ["O", 0.7254, 0.1718, 0.7451], ["O", 0.6254, 0.152, 0.6612], ["O", 0.1733, 0.1489, 0.6899], ["O", 0.5766, 0.4729, 0.6314], ["O", 0.6272, 0.6192, 0.9845], ["O", 0.236, 0.559, 0.9632], ["O", 0.7137, 0.7395, 0.5021], ["O", 0.6949, 0.716, 0.6124], ["Zr", 0.353, 0.1687, 0.8166], ["O", 0.1863, 0.6027, 0.8719], ["O", 0.5906, 0.9387, 0.899], ["O", 0.4479, 0.9749, 0.6845], ["O", 0.1317, 0.1333, 0.9843], ["O", 0.8675, 0.3701, 0.7801], ["O", 0.8768, 0.8783, 0.4666], ["O", 0.1046, 0.8152, 0.8394], ["Zr", 0.8245, 0.6675, 0.8343], ["O", 0.6784, 0.5997, 0.8621], ["Zr", 0.8612, 0.8009, 0.6426], ["Zr", 0.7086, 0.2591, 0.8072], ["Zr", 0.2441, 0.4961, 0.8164], ["O", 0.2312, 0.364, 0.7635], ["O", 0.449, 0.4877, 0.9117], ["Zr", 0.0187, 0.4012, 0.8941], ["O", 0.4408, 0.2662, 0.6877], ["O", 0.4394, 0.7495, 0.9564], ["O", 0.6233, 0.9942, 0.5855], ["O", 0.7677, 0.0753, 0.9441], ["O", 0.9623, 0.094, 0.771], ["O", 0.3427, 0.8024, 0.883], ["O", 0.7278, 0.4522, 0.7033], ["Ga", 0.4764, 0.0347, 0.5579], ["Zr", 0.5323, 0.2821, 0.6215], ["O", 0.3544, 0.0969, 0.7507], ["Zr", 0.906, 0.5034, 0.7265], ["Zr", 0.4153, 0.9661, 0.9018], ["O", 0.5998, 0.4201, 0.7894], ["O", 0.878, 0.7927, 0.8803], ["O", 0.4058, 0.9072, 0.5923], ["O", 0.8262, 0.6509, 0.6842]]}, "structure_after_r2scan": {"lattice_angstrom": [[10.88, 0.0, 0.0], [0.0, 10.88, 0.0], [0.0, 0.0, 29.991]], "sites_fractional": [["Si", 0.9764, 0.9786, 0.4535], ["Si", 0.2706, 0.2784, 0.4569], ["Si", 0.0126, 0.5186, 0.4532], ["Si", 0.2239, 0.7181, 0.4535], ["Si", 0.5165, 0.025, 0.4543], ["Si", 0.7319, 0.2207, 0.4538], ["Si", 0.4858, 0.4746, 0.4524], ["Si", 0.7679, 0.7758, 0.4536], ["Si", 0.1234, 0.3752, 0.4103], ["Si", 0.3708, 0.1291, 0.411], ["Si", 0.1249, 0.8722, 0.4109], ["Si", 0.3753, 0.6207, 0.4096], ["Si", 0.6285, 0.3689, 0.409], ["Si", 0.8745, 0.121, 0.4079], ["Si", 0.6205, 0.8775, 0.4099], ["Si", 0.8714, 0.6276, 0.4094], ["Si", 0.0003, 0.2495, 0.3638], ["Si", 0.2493, 0.9997, 0.3648], ["Si", 0.9992, 0.7504, 0.3632], ["Si", 0.2492, 0.498, 0.3631], ["Si", 0.4986, 0.2487, 0.3631], ["Si", 0.7477, 0.9979, 0.3625], ["Si", 0.4985, 0.7493, 0.3641], ["Si", 0.7495, 0.4993, 0.3637], ["Si", 0.125, 0.125, 0.3174], ["Si", 0.375, 0.375, 0.3174], ["Si", 0.125, 0.625, 0.3174], ["Si", 0.375, 0.875, 0.3174], ["Si", 0.625, 0.125, 0.3174], ["Si", 0.875, 0.375, 0.3174], ["Si", 0.625, 0.625, 0.3174], ["Si", 0.875, 0.875, 0.3174], ["Si", 0.0, 0.0, 0.2721], ["Si", 0.25, 0.25, 0.2721], ["Si", 0.0, 0.5, 0.2721], ["Si", 0.25, 0.75, 0.2721], ["Si", 0.5, 0.0, 0.2721], ["Si", 0.75, 0.25, 0.2721], ["Si", 0.5, 0.5, 0.2721], ["Si", 0.75, 0.75, 0.2721], ["Si", 0.125, 0.375, 0.2267], ["Si", 0.375, 0.125, 0.2267], ["Si", 0.125, 0.875, 0.2267], ["Si", 0.375, 0.625, 0.2267], ["Si", 0.625, 0.375, 0.2267], ["Si", 0.875, 0.125, 0.2267], ["Si", 0.625, 0.875, 0.2267], ["Si", 0.875, 0.625, 0.2267], ["Si", 0.0, 0.25, 0.1814], ["Si", 0.25, 0.0, 0.1814], ["Si", 0.0, 0.75, 0.1814], ["Si", 0.25, 0.5, 0.1814], ["Si", 0.5, 0.25, 0.1814], ["Si", 0.75, 0.0, 0.1814], ["Si", 0.5, 0.75, 0.1814], ["Si", 0.75, 0.5, 0.1814], ["Si", 0.125, 0.125, 0.136], ["Si", 0.375, 0.375, 0.136], ["Si", 0.125, 0.625, 0.136], ["Si", 0.375, 0.875, 0.136], ["Si", 0.625, 0.125, 0.136], ["Si", 0.875, 0.375, 0.136], ["Si", 0.625, 0.625, 0.136], ["Si", 0.875, 0.875, 0.136], ["Si", 0.9999, 0.0015, 0.089], ["Si", 0.2531, 0.2489, 0.0933], ["Si", 0.9952, 0.5055, 0.0892], ["Si", 0.249, 0.7522, 0.089], ["Si", 0.5042, 0.9957, 0.0882], ["Si", 0.7519, 0.2484, 0.0894], ["Si", 0.502, 0.4981, 0.0941], ["Si", 0.7497, 0.7506, 0.0858], ["Si", 0.1272, 0.3747, 0.0507], ["Si", 0.3774, 0.1275, 0.047], ["Si", 0.1265, 0.8803, 0.0411], ["Si", 0.3847, 0.623, 0.049], ["Si", 0.6235, 0.378, 0.0475], ["Si", 0.8802, 0.1322, 0.0413], ["Si", 0.6261, 0.8786, 0.036], ["Si", 0.8746, 0.6237, 0.037], ["Si", 0.0312, 0.2463, 0.0001], ["Si", 0.2331, 0.0361, 1.0], ["Si", 0.9807, 0.7811, 0.9943], ["Si", 0.2713, 0.4787, 0.0091], ["Si", 0.4819, 0.2728, 0.003], ["Si", 0.7778, 0.9955, 0.9919], ["Si", 0.5184, 0.7161, 0.9972], ["Si", 0.7205, 0.5064, 0.9962], ["O", 0.4081, 0.8478, 0.792], ["Zr", 0.0568, 0.7273, 0.7347], ["O", 0.4562, 0.9776, 0.5009], ["Zr", 0.7416, 0.5123, 0.6373], ["Zr", 0.7454, 0.9603, 0.8762], ["Ga", 0.3448, 0.6727, 0.7122], ["Zr", 0.0487, 0.9934, 0.8246], ["O", 0.2201, 0.7833, 0.6984], ["O", 0.1353, 0.8759, 0.5757], ["O", 0.2809, 0.7654, 0.5009], ["Zr", 0.259, 0.3391, 0.7042], ["O", 0.3557, 0.369, 0.8424], ["O", 0.1498, 0.352, 0.6501], ["O", 0.3831, 0.1528, 0.878], ["O", 0.8813, 0.9379, 0.5995], ["Zr", 0.7989, 0.0045, 0.7287], ["Zr", 0.0238, 0.0141, 0.5666], ["Zr", 0.0051, 0.2271, 0.6521], ["O", 0.615, 0.3532, 0.8689], ["O", 0.3106, 0.9988, 0.9554], ["O", 0.9861, 0.3329, 0.9594], ["O", 0.9034, 0.4086, 0.6471], ["O", 0.2084, 0.6412, 0.774], ["Zr", 0.5046, 0.1029, 0.7268], ["O", 0.1311, 0.1406, 0.6002], ["O", 0.3556, 0.3837, 0.602], ["O", 0.4908, 0.193, 0.7889], ["O", 0.9336, 0.8491, 0.7037], ["O", 0.715, 0.9093, 0.6629], ["O", 0.8746, 0.3039, 0.88], ["Zr", 0.6346, 0.6208, 0.5438], ["O", 0.9118, 0.5745, 0.8736], ["O", 0.4846, 0.6528, 0.7461], ["Ga", 0.9932, 0.722, 0.8917], ["Zr", 0.8816, 0.357, 0.5458], ["O", 0.747, 0.8675, 0.8091], ["O", 0.7954, 0.2596, 0.5011], ["O", 0.1204, 0.1671, 0.8167], ["O", 0.9477, 0.4599, 0.4971], ["O", 0.757, 0.4831, 0.5667], ["O", 0.7117, 0.6586, 0.7654], ["Zr", 0.2808, 0.7716, 0.5653], ["Zr", 0.5181, 0.5074, 0.8493], ["O", 0.0555, 0.3996, 0.8264], ["Zr", 0.069, 0.5291, 0.6254], ["O", 0.1328, 0.8924, 0.7667], ["O", 0.6709, 0.2421, 0.5977], ["O", 0.3786, 0.3787, 0.4691], ["Zr", 0.5816, 0.7975, 0.7828], ["O", 0.4589, 0.6547, 0.5697], ["Ga", 0.6096, 0.536, 0.7436], ["O", 0.0466, 0.7382, 0.9478], ["O", 0.7424, 0.4127, 0.9541], ["O", 0.9251, 0.0186, 0.868], ["O", 0.5552, 0.5212, 0.4975], ["O", 0.4045, 0.1647, 0.5806], ["O", 0.0524, 0.5758, 0.6937], ["O", 0.6048, 0.9306, 0.7366], ["O", 0.0645, 0.3899, 0.5734], ["Zr", 0.3101, 0.6361, 0.9173], ["O", 0.9412, 0.6186, 0.7722], ["O", 0.324, 0.5125, 0.6889], ["O", 0.0196, 0.0365, 0.5017], ["Zr", 0.2239, 0.9791, 0.7131], ["O", 0.7037, 0.1389, 0.8532], ["O", 0.8599, 0.1145, 0.6772], ["O", 0.5262, 0.2412, 0.9516], ["Zr", 0.747, 0.0816, 0.6192], ["O", 0.9052, 0.1834, 0.5917], ["Zr", 0.4056, 0.557, 0.6234], ["Zr", 0.2569, 0.7889, 0.8204], ["Zr", 0.3622, 0.3159, 0.9128], ["Zr", 0.9855, 0.2664, 0.7854], ["O", 0.2514, 0.988, 0.8404], ["O", 0.4491, 0.7193, 0.6604], ["O", 0.9525, 0.6542, 0.6079], ["O", 0.1185, 0.6179, 0.4692], ["O", 0.1869, 0.3298, 0.9065], ["O", 0.3606, 0.364, 0.9873], ["Zr", 0.724, 0.2631, 0.9141], ["Zr", 0.226, 0.2779, 0.572], ["O", 0.8761, 0.8847, 0.9801], ["O", 0.2272, 0.6192, 0.6035], ["O", 0.2212, 0.2428, 0.5076], ["O", 0.6239, 0.1236, 0.4688], ["O", 0.3614, 0.6179, 0.8407], ["O", 0.0077, 0.3323, 0.7237], ["Zr", 0.5241, 0.8881, 0.646], ["O", 0.6889, 0.1468, 0.748], ["O", 0.5858, 0.1114, 0.6623], ["O", 0.1338, 0.1266, 0.6905], ["O", 0.5617, 0.4556, 0.6322], ["O", 0.6248, 0.6169, 0.9814], ["O", 0.2187, 0.5503, 0.9657], ["O", 0.7132, 0.7307, 0.502], ["O", 0.6965, 0.6876, 0.6105], ["Zr", 0.3111, 0.1812, 0.8151], ["O", 0.1536, 0.5707, 0.8777], ["O", 0.5566, 0.9303, 0.8816], ["O", 0.399, 0.9721, 0.6859], ["O", 0.1302, 0.139, 0.9841], ["O", 0.8221, 0.3582, 0.7816], ["O", 0.8736, 0.8755, 0.468], ["O", 0.0591, 0.8014, 0.8411], ["Zr", 0.8106, 0.6788, 0.8279], ["O", 0.6292, 0.6529, 0.8436], ["Zr", 0.8469, 0.7827, 0.6416], ["Zr", 0.6614, 0.2619, 0.8051], ["Zr", 0.2181, 0.4897, 0.8195], ["O", 0.2396, 0.3435, 0.7694], ["O", 0.4334, 0.4942, 0.9119], ["Zr", 0.0151, 0.4118, 0.8979], ["O", 0.4168, 0.2556, 0.6899], ["O", 0.4321, 0.7423, 0.9536], ["O", 0.6113, 0.9779, 0.5886], ["O", 0.7452, 0.0626, 0.9425], ["O", 0.9281, 0.0739, 0.773], ["O", 0.2873, 0.8034, 0.887], ["O", 0.7044, 0.4449, 0.7048], ["Ga", 0.4696, 0.021, 0.5579], ["Zr", 0.5085, 0.2638, 0.6251], ["O", 0.3182, 0.0856, 0.7542], ["Zr", 0.887, 0.4871, 0.7249], ["Zr", 0.3826, 0.9661, 0.8962], ["O", 0.5677, 0.4314, 0.7887], ["O", 0.8307, 0.7918, 0.8841], ["O", 0.3945, 0.8971, 0.593], ["O", 0.8196, 0.63, 0.6823]]}, "definitions": "The barrier for holes is the channel's valence edge less the insulator's, and that for electrons is the insulator's conduction edge less the channel's. By our own rule, the glass's valence edge passes over one filled level for every 20 anions, which in oxides usually puts it 0.2 to 0.7 eV under the highest, and with nitrogen can put it further. Its conduction edge passes over up to as many empty levels that are spread over fewer than ten atoms.", "run_times": ["r²SCAN and HSE06 on the channel's crystal in our DFT code (8 atoms): 26 s on 16 vCPUs (Intel Xeon).", "melt, quench and vibrations of the glass with PET-MAD, 6 runs (103 atoms): 2,707 to 3,228 s each on 4 vCPUs (AMD EPYC).", "r²SCAN relaxation of the glass in our DFT code, 6 runs (103 atoms): 132 to 308 s each on 16 vCPUs (AMD EPYC).", "levels of the glass in our DFT code, once with HSE06 and twice with dielectric-dependent PBE0, 6 runs (103 atoms): 269 to 403 s each on 16 vCPUs (AMD EPYC, Intel Xeon).", "melt and quench of the insulator on the channel with PET-MAD, 10 runs (216 atoms): 821 to 1,651 s each on 16 vCPUs (AMD EPYC).", "r²SCAN relaxation of the stack in our DFT code, 10 runs (216 atoms): 132 to 381 s each on 16 vCPUs (AMD EPYC, Intel Xeon)."]}